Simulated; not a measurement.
{"formula": "TlMnAs3S6", "space_group": "P31c", "property": "infrared spectrum", "method": {"name": "r²SCAN, from the harmonic vibrations at Γ and the Born charges, with those charges from Berry phases, and with the electronic permittivity in PBEsol+U (U = 3.9 eV on Mn)", "program": "dft", "known_error": "In our tests of r²SCAN on 200 measured infrared and Raman lines of 41 crystals, half of the frequencies were within 1.6% and nine in ten within 7%, soft ones worst, but no intensity was compared with a measurement; none of those tests was on a magnet."}, "notes": ["By symmetry, the optical modes are 10A1 + 21E, seen in both Raman and infrared spectra; and 11A2, seen in neither.", "Only a few kinds of bond are examined in naming a mode's motion, so it may also stretch others.", "The magnetic order has less symmetry than the atoms, and the modes are averaged over its domains, so any splitting that it causes is left out.", "The lines are at their harmonic, transverse frequencies. Stability away from Γ wasn't calculated. Intensities are areas, averaged over directions and for a mole of the formula as it's written. A relative one has the largest as 100, and is null where symmetry forbids the line. Brackets give the direction of the field that is absorbed. Only the main shares of the kinetic energy are given.", "The values leave out spin–orbit coupling.", "The remaining notes are on the crystal's structure and ground state.", "r²SCAN can choose the wrong magnetic order, or give one to a crystal that really has none."], "caution": "Some of these results are doubtful; see the notes after them.", "values": {"infrared_active_lines": 31, "strongest_line_cm-1": 282, "its_intensity_km_per_mol": 1100, "total_intensity_km_per_mol": 3040, "highest_polar_longitudinal_frequency_cm-1": 394, "lines": [{"frequency_cm-1": 26, "symmetry": "E (⊥ c)", "relative_intensity": 1, "raman_active": true, "kinetic_energy": "Tl 50%, S 22%, As 21%"}, {"frequency_cm-1": 40, "symmetry": "A1 (∥ c)", "relative_intensity": 0, "raman_active": true, "kinetic_energy": "Tl 57%, As 28%, S 15%"}, {"frequency_cm-1": 40, "symmetry": "E (⊥ c)", "relative_intensity": 0, "raman_active": true, "kinetic_energy": "As 62%, S 24%"}, {"frequency_cm-1": 41, "symmetry": "A2", "relative_intensity": null, "raman_active": false, "kinetic_energy": "Tl 96%"}, {"frequency_cm-1": 44, "symmetry": "E (⊥ c)", "relative_intensity": 2, "raman_active": true, "kinetic_energy": "Tl 82%"}, {"frequency_cm-1": 60, "symmetry": "A1 (∥ c)", "relative_intensity": 2, "raman_active": true, "kinetic_energy": "S 41%, As 32%, Mn 18%"}, {"frequency_cm-1": 63, "symmetry": "A2", "relative_intensity": null, "raman_active": false, "kinetic_energy": "As 61%, S 35%"}, {"frequency_cm-1": 67, "symmetry": "E (⊥ c)", "relative_intensity": 6, "raman_active": true, "kinetic_energy": "As 43%, S 33%, Tl 22%"}, {"frequency_cm-1": 72, "symmetry": "A1 (∥ c)", "relative_intensity": 2, "raman_active": true, "kinetic_energy": "As 42%, S 40%, Mn 17%"}, {"frequency_cm-1": 83, "symmetry": "A2", "relative_intensity": null, "raman_active": false, "kinetic_energy": "As 66%, S 34%"}, {"frequency_cm-1": 92, "symmetry": "E (⊥ c)", "relative_intensity": 0, "raman_active": true, "kinetic_energy": "As 51%, S 26%, Mn 22%"}, {"frequency_cm-1": 96, "symmetry": "E (⊥ c)", "relative_intensity": 0, "raman_active": true, "kinetic_energy": "Mn 43%, S 33%, As 24%"}, {"frequency_cm-1": 111, "symmetry": "E (⊥ c)", "relative_intensity": 0, "raman_active": true, "kinetic_energy": "As 51%, S 38%"}, {"frequency_cm-1": 116, "symmetry": "A1 (∥ c)", "relative_intensity": 4, "raman_active": true, "kinetic_energy": "As 49%, S 39%"}, {"frequency_cm-1": 121, "symmetry": "E (⊥ c)", "relative_intensity": 3, "raman_active": true, "kinetic_energy": "S 64%, As 31%"}, {"frequency_cm-1": 127, "symmetry": "A1 (∥ c)", "relative_intensity": 14, "raman_active": true, "kinetic_energy": "S 55%, As 22%, Mn 21%"}, {"frequency_cm-1": 129, "symmetry": "E (⊥ c)", "relative_intensity": 3, "raman_active": true, "kinetic_energy": "S 43%, Mn 38%, As 18%"}, {"frequency_cm-1": 132, "symmetry": "A2", "relative_intensity": null, "raman_active": false, "kinetic_energy": "Mn 54%, S 36%"}, {"frequency_cm-1": 137, "symmetry": "E (⊥ c)", "relative_intensity": 0, "raman_active": true, "kinetic_energy": "S 43%, As 36%, Mn 21%"}, {"frequency_cm-1": 141, "symmetry": "A2", "relative_intensity": null, "raman_active": false, "kinetic_energy": "As 53%, S 37%"}, {"frequency_cm-1": 151, "symmetry": "E (⊥ c)", "relative_intensity": 0, "raman_active": true, "kinetic_energy": "S 67%, Mn 17%, As 15%"}, {"frequency_cm-1": 172, "symmetry": "E (⊥ c)", "relative_intensity": 1, "raman_active": true, "kinetic_energy": "S 91%"}, {"frequency_cm-1": 175, "symmetry": "A1 (∥ c)", "relative_intensity": 29, "raman_active": true, "kinetic_energy": "S 74%, Mn 25%"}, {"frequency_cm-1": 184, "symmetry": "A2", "relative_intensity": null, "raman_active": false, "kinetic_energy": "S 63%, Mn 21%, As 16%"}, {"frequency_cm-1": 213, "symmetry": "E (⊥ c)", "relative_intensity": 0, "raman_active": true, "kinetic_energy": "S 81%, As 16%"}, {"frequency_cm-1": 215, "symmetry": "E (⊥ c)", "relative_intensity": 22, "raman_active": true, "kinetic_energy": "S 75%"}, {"frequency_cm-1": 218, "symmetry": "A2", "relative_intensity": null, "raman_active": false, "kinetic_energy": "S 91%"}, {"frequency_cm-1": 227, "symmetry": "E (⊥ c)", "relative_intensity": 26, "raman_active": true, "kinetic_energy": "S 80%"}, {"frequency_cm-1": 232, "symmetry": "A1 (∥ c)", "relative_intensity": 1, "raman_active": true, "kinetic_energy": "S 90%"}, {"frequency_cm-1": 252, "symmetry": "A2", "relative_intensity": null, "raman_active": false, "kinetic_energy": "S 79%"}, {"frequency_cm-1": 282, "symmetry": "A1 (∥ c)", "relative_intensity": 100, "raman_active": true, "kinetic_energy": "S 74%, As 26%", "motion": "stretches As–S"}, {"frequency_cm-1": 283, "symmetry": "E (⊥ c)", "relative_intensity": 0, "raman_active": true, "kinetic_energy": "S 74%, As 26%", "motion": "stretches As–S"}, {"frequency_cm-1": 309, "symmetry": "E (⊥ c)", "relative_intensity": 1, "raman_active": true, "kinetic_energy": "S 72%, As 28%", "motion": "stretches As–S"}, {"frequency_cm-1": 311, "symmetry": "A2", "relative_intensity": null, "raman_active": false, "kinetic_energy": "S 75%, As 25%", "motion": "stretches As–S"}, {"frequency_cm-1": 318, "symmetry": "E (⊥ c)", "relative_intensity": 4, "raman_active": true, "kinetic_energy": "S 79%, As 21%", "motion": "stretches As–S"}, {"frequency_cm-1": 325, "symmetry": "A2", "relative_intensity": null, "raman_active": false, "kinetic_energy": "S 74%, As 24%", "motion": "stretches As–S"}, {"frequency_cm-1": 357, "symmetry": "E (⊥ c)", "relative_intensity": 32, "raman_active": true, "kinetic_energy": "S 67%, As 33%", "motion": "stretches As–S"}, {"frequency_cm-1": 363, "symmetry": "A1 (∥ c)", "relative_intensity": 0, "raman_active": true, "kinetic_energy": "S 69%, As 31%", "motion": "stretches As–S"}, {"frequency_cm-1": 379, "symmetry": "E (⊥ c)", "relative_intensity": 16, "raman_active": true, "kinetic_energy": "S 78%, As 22%", "motion": "stretches As–S"}, {"frequency_cm-1": 381, "symmetry": "A2", "relative_intensity": null, "raman_active": false, "kinetic_energy": "S 75%, As 25%", "motion": "stretches As–S"}, {"frequency_cm-1": 387, "symmetry": "A1 (∥ c)", "relative_intensity": 1, "raman_active": true, "kinetic_energy": "S 74%, As 26%", "motion": "stretches As–S"}, {"frequency_cm-1": 392, "symmetry": "E (⊥ c)", "relative_intensity": 3, "raman_active": true, "kinetic_energy": "S 75%, As 24%", "motion": "stretches As–S"}]}, "structure": {"cell": {"a": 9.848, "c": 6.467}, "sites": [["Tl", "2b", "1/3", "2/3", 0], ["Mn", "2a", 0, 0, 0.2302], ["As", "6c", 0.0784, 0.3686, 0.4336], ["S", "6c", 0.0344, 0.4966, 0.7033], ["S", "6c", 0.1163, 0.2402, 0.9823]], "relaxed_in": "r²SCAN", "starting_structure": "a measured one from the Crystallography Open Database"}, "ground_state": {"method": "r²SCAN", "program": "dft", "energy_above_hull_meV_per_atom": 4, "magnetic_order": "antiferromagnetic"}, "notes_on_the_results": {"notes": ["Those differ slightly, which adds to the error of any difference between the runs, and can by itself fail a check.", "HSE06 gave no electronic permittivity. The response to a field didn't converge with the k-points of our usual mesh, and no finer one was run. So PBEsol stood in for HSE06, with a U of 3.9 eV on Mn. In our tests PBEsol+U's value was 8 to 34% above HSE06's in seven magnets, and 81% in one with a narrow gap, so it doesn't compare well with another crystal's in HSE06.", "The Born charges, as means over directions and each element's atoms, are 2.07 for Tl, 2.43 for Mn, 2.06 for As and −1.78 for S. A line's dipole needn't follow from the mean Born charges, since their principal values run from 1.50 to 2.35 for Tl, from 0.81 to 3.29 for As and from −2.83 to −1.00 for S.", "The remaining notes are on the crystal's structure and ground state.", "Without a U, the gap in r²SCAN of a compound with moments on an open d shell can be several times too narrow."]}, "run_times": {"this_property": ["r²SCAN finite-difference Γ-point phonons with their ground state (44 atoms, 16 k-points, spin-polarised): 53 min on 16 vCPUs (Intel Xeon).", "r²SCAN single point with Berry-phase polarisation, 67 runs (44 atoms, 30 k-points, spin-polarised): 45 s to 3.9 min each on 16 vCPUs, summing to 2.0 h.", "HSE06 single point (44 atoms, 6 k-points, spin-polarised): 69 s on 16 vCPUs (AMD EPYC).", "HSE06 DFPT permittivity and Born charges with their ground state (44 atoms, 6 k-points, spin-polarised): 1.8 h on 32 vCPUs (AMD EPYC).", "PBEsol+U single point, 2 runs (44 atoms, spin-polarised): 19 s (12 k-points) and 23 s (40 k-points) on 16 vCPUs (AMD EPYC).", "PBEsol+U single point with band energies, 4 runs (44 atoms, 40 k-points, spin-polarised): from 82 s (bands at 10 k-points) to 4.1 min (bands at 55 k-points) on 16 vCPUs (Intel Xeon), summing to 10 min.", "PBEsol+U DFPT permittivity and Born charges with their ground state (44 atoms, 6 k-points, spin-polarised): 20 min on 16 vCPUs (Intel Xeon).", "PBEsol+U DFPT permittivity and Born charges with their ground state (44 atoms, 16 k-points, further k-points of its own for the field's response, spin-polarised): 6.0 min on 16 vCPUs (Intel Xeon).", "Together these used 116 vCPU-hours."]}}